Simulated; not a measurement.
{"material": "NiAl(110) on ZrO₂(110) (polar orthorhombic hafnia structure)", "family": "metal films on oxides and halides", "design": {"metal": "NiAl(110)", "substrate": "o-ZrO2(110)"}, "interface": "NiAl(110) on ZrO₂(110) (polar orthorhombic hafnia structure)", "metal_structure": "caesium chloride", "model": "A clean film on a clean face, at 0 K. It is strained to a common cell with at least six of its atoms to a layer, and never to a smaller one or a multiple of that, even where the two lattices match, so it usually meets the face at many different sites. The work of adhesion is the work to part them, or twice the metal's surface energy if that is less. The contact angle follows from it by the Young–Dupré equation.", "method": "r²SCAN+rVV10 with PAW at 450 eV, in the DFT code. The learned potential PET-MAD searched for the face's reconstruction and the film's placing, and DFT relaxed the lowest that it found, with the ceramic's lower half held and the film's outer layers rigid. There is no dipole correction. Each material's crystal and surface energy, and an insulator's band edges, were calculated once beforehand, and aren't among this design's timed runs.", "check_against_measurements": {"summary": "The work of adhesion was compared with published wetting, mostly read at second hand (Harding 1970, Ogino 1973, Li 1992, Gladkikh 2015, and others). Nearly all is of liquid drops, whose works were divided by 0.78, the median ratio of the liquids' measured tensions to the calculated surface energies. On 46 pairs, changes were 0.73 J/m² off, against 0.84 for predicting none, but changes of substrate alone were no better than predicting none, and Fe, Co and Ni on silica came out about 1 J/m² too low. So the least change is supported only for a change of metal. A single contact angle, fitted to all pairs, does better, at 0.60. Pairs that reacted in the laboratory were left out, though some are allowed here, such as Ti on MgO. The angle was not scored, and the height and the barrier are unchecked. Three pairs that were found later, on Y₂O₃ and BaTiO₃, were missed by 0.4 to 0.6 J/m², and leave those figures nearly as they are. Only 16 of the listed crystals were compared, so the rest are unchecked, as are films of Sb, Bi and compounds.", "properties": {"work of adhesion": {"bar": "missed, with an error in a change of 0.73 J/m² where at most 0.45 was allowed, and 73% of signs right where 80% were needed", "least_change_taken_as_resolved": "0.8 J/m²"}}, "failed": {"a work of adhesion's change between two substrates": "an error in a change of 0.68 J/m², against a bar of 0.45 and 0.60 for predicting no change"}}, "known_limit": "The work to part is the strained film's, while the metal's surface energy is the unstrained one. The contact angle, the cap on the work of adhesion and any interface energy therefore mix the two, and may be biased where the strain changes the film's area by over 5%, as it does in this cell. The size of that bias wasn't calculated.", "warnings": ["The film is perfectly ordered, and none of its elements is let gather at a face. Its contact angle is only formal."], "work_of_adhesion_J_per_m2": 1.68, "work_to_part_J_per_m2": 1.68, "work_to_part_before_sides_relax_J_per_m2": 2.4, "work_to_part_by_PET_MAD_J_per_m2": 1.34, "given_back_as_sides_relax_J_per_m2": {"film": 0.26, "ceramic": 0.46}, "contact_angle_degrees": 99, "metal_surface_energy_J_per_m2": 2.0, "ceramic_surface_energy_mean_of_both_faces_J_per_m2": 1.87, "first_layer_above_highest_ceramic_atom_angstrom": 1.96, "first_layer_to_nearest_ceramic_atom": {"Al–O": {"least_angstrom": 1.85, "mean_angstrom": 2.32, "film_atoms": 3, "film_atoms_near_the_least": 2, "near_means_within_angstrom": 0.35}, "Al–Zr": {"least_angstrom": 2.9, "mean_angstrom": 3.14, "film_atoms": 3, "film_atoms_near_the_least": 2, "near_means_within_angstrom": 0.35}, "Ni–O": {"least_angstrom": 2.19, "mean_angstrom": 2.83, "film_atoms": 3, "film_atoms_near_the_least": 1, "near_means_within_angstrom": 0.35}, "Ni–Zr": {"least_angstrom": 2.54, "mean_angstrom": 2.97, "film_atoms": 3, "film_atoms_near_the_least": 1, "near_means_within_angstrom": 0.35}}, "in_the_top_angstrom_of_a_cell_of_the_bare_face": "4 O and 2 Zr", "area_angstrom2": 37.2, "film_principal_strains": [0.0441, 0.0274], "angle_as_laid_between_film_shortest_in_plane_bond_and_face_shortest_repeat_degrees": 0.0, "k_mesh": [5, 4, 1], "electron_barrier_with_HSE06_edges_eV": 1.73, "ceramic_HSE06_gap_on_its_mesh_eV": 5.52, "barrier_range_over_the_middle_atoms_eV": 0.44, "barrier_definition": "The bulk's HSE06 conduction edge, lined up on the electrostatic potential at the slab's middle atoms, less the slab's r²SCAN+rVV10 Fermi level. The range is the span of those atoms' line-ups. That span is between single sites of a thin, relaxed slab, and isn't the mean's error. In 173 test designs the innermost atoms alone moved the mean by at most about 0.25 eV.", "bulk_HSE06_and_r2SCAN_edges_seconds_on_16_CPUs": 137, "crystals": ["ZrO₂ is indexed in Pca21, with a = 5.271 Å, b = 5.061 Å, c = 5.084 Å, as DFT relaxed it. It started from the Materials Project's entry mp-556605, which PET-MAD relaxed first.", "NiAl is indexed in Pm-3m, with a = 2.857 Å, as DFT relaxed it. It started from the Crystallography Open Database's entry 9008802, which PET-MAD relaxed first."], "structure_relaxed_by_PET_MAD": {"cell_angstrom": [[0.0, 5.084, 0.0], [-7.308, 0.0, 0.0], [0.0, 0.0, 28.495]], "elements": ["O", "O", "O", "Zr", "Zr", "O", "O", "Zr", "Zr", "O", "O", "O", "O", "O", "O", "Zr", "Zr", "O", "O", "Zr", "Zr", "O", "O", "O", "O", "O", "O", "Zr", "Zr", "O", "O", "Zr", "Zr", "O", "O", "O", "Al", "Al", "Al", "Ni", "Ni", "Ni", "Al", "Al", "Al", "Ni", "Ni", "Ni", "Al", "Al", "Al", "Ni", "Ni", "Ni", "Al", "Al", "Al", "Ni", "Ni", "Ni"], "positions_angstrom": [[-2.486, 1.207, 5.5], [-6.895, 3.432, 5.522], [-2.376, 3.839, 5.686], [-4.077, 0.016, 5.941], [-0.707, 5.009, 5.969], [-5.995, 0.846, 6.035], [-4.48, 3.279, 6.818], [-2.503, 2.534, 7.251], [-6.332, 2.565, 7.267], [-0.806, 1.271, 7.598], [-3.681, 0.742, 7.717], [-0.748, 3.832, 7.718], [-5.965, 1.264, 9.092], [-3.103, 3.255, 9.13], [-5.863, 3.813, 9.201], [-0.378, 0.022, 9.422], [-4.197, 5.067, 9.591], [-2.206, 0.711, 10.001], [-0.685, 3.253, 10.488], [-6.03, 2.544, 10.902], [-2.515, 2.539, 11.02], [-4.37, 1.257, 11.275], [-7.106, 0.719, 11.355], [-4.242, 3.804, 11.369], [-2.208, 1.24, 12.756], [-6.567, 3.237, 12.822], [-2.041, 3.805, 12.828], [-3.876, -0.037, 13.075], [-0.345, 5.025, 13.151], [-5.663, 0.641, 13.729], [-4.168, 3.263, 14.154], [-2.186, 2.491, 14.476], [-6.023, 2.42, 14.696], [-0.535, 1.218, 14.746], [-3.272, 0.804, 15.099], [-0.496, 3.688, 15.065], [-8.02, 3.458, 16.916], [-5.638, 4.92, 17.126], [-10.658, 6.421, 16.86], [-7.901, 6.038, 17.016], [-5.627, 2.397, 17.235], [-10.622, 3.831, 17.126], [-9.272, 4.944, 18.895], [-6.879, 6.589, 19.057], [-11.705, 3.222, 19.09], [-6.895, 4.048, 19.029], [-11.67, 5.766, 19.018], [-9.276, 2.37, 18.914], [-8.066, 3.213, 20.975], [-5.63, 4.908, 20.975], [-10.502, 6.603, 20.975], [-8.066, 5.756, 20.975], [-5.63, 2.366, 20.975], [-10.502, 4.061, 20.975], [-9.284, 4.908, 22.995], [-6.848, 6.603, 22.995], [-11.72, 3.214, 22.995], [-6.848, 4.061, 22.995], [-11.72, 5.756, 22.995], [-9.284, 2.366, 22.995]]}, "structure_relaxed_by_DFT": {"cell_angstrom": [[0.0, 5.084, 0.0], [-7.308, 0.0, 0.0], [0.0, 0.0, 28.495]], "elements": ["O", "O", "O", "Zr", "Zr", "O", "O", "Zr", "Zr", "O", "O", "O", "O", "O", "O", "Zr", "Zr", "O", "O", "Zr", "Zr", "O", "O", "O", "O", "O", "O", "Zr", "Zr", "O", "O", "Zr", "Zr", "O", "O", "O", "Al", "Al", "Al", "Ni", "Ni", "Ni", "Al", "Al", "Al", "Ni", "Ni", "Ni", "Al", "Al", "Al", "Ni", "Ni", "Ni", "Al", "Al", "Al", "Ni", "Ni", "Ni"], "positions_angstrom": [[-2.486, 1.207, 5.5], [-6.895, 3.432, 5.522], [-2.376, 3.839, 5.686], [-4.077, 0.016, 5.941], [-0.707, 5.009, 5.969], [-5.995, 0.846, 6.035], [-4.48, 3.279, 6.818], [-2.503, 2.534, 7.251], [-6.332, 2.565, 7.267], [-0.806, 1.271, 7.598], [-3.681, 0.742, 7.717], [-0.748, 3.832, 7.718], [-5.965, 1.264, 9.092], [-3.103, 3.255, 9.13], [-5.863, 3.813, 9.201], [-0.378, 0.022, 9.422], [-4.197, 5.067, 9.591], [-2.206, 0.711, 10.001], [-0.691, 3.242, 10.457], [-6.037, 2.544, 10.913], [-2.519, 2.545, 11.036], [-4.37, 1.266, 11.266], [-7.098, 0.704, 11.34], [-4.243, 3.812, 11.355], [-2.192, 1.25, 12.733], [-6.582, 3.226, 12.8], [-2.037, 3.812, 12.812], [-3.875, -0.03, 13.086], [-0.347, 5.029, 13.161], [-5.677, 0.617, 13.733], [-4.174, 3.252, 14.099], [-2.192, 2.496, 14.46], [-6.016, 2.411, 14.69], [-0.555, 1.211, 14.752], [-3.272, 0.806, 15.045], [-0.494, 3.689, 15.052], [-7.988, 3.492, 16.899], [-5.604, 4.909, 17.099], [-10.612, 6.35, 16.836], [-7.895, 6.089, 16.928], [-5.582, 2.385, 17.191], [-10.597, 3.764, 17.09], [-9.238, 4.937, 18.838], [-6.863, 6.578, 18.987], [-11.68, 3.203, 19.052], [-6.849, 4.03, 18.994], [-11.643, 5.75, 18.984], [-9.245, 2.361, 18.84], [-8.035, 3.197, 20.908], [-5.599, 4.892, 20.908], [-10.471, 6.587, 20.908], [-8.035, 5.739, 20.908], [-5.599, 2.35, 20.908], [-10.471, 4.045, 20.908], [-9.253, 4.892, 22.929], [-6.817, 6.587, 22.929], [-11.688, 3.197, 22.929], [-6.817, 4.044, 22.929], [-11.688, 5.739, 22.929], [-9.253, 2.35, 22.929]]}, "run_times": ["search of a film's placings with PET-MAD (60 atoms): 50 s on 16 vCPUs (AMD EPYC).", "r²SCAN+rVV10 relaxation of a slab, 5 runs (24 to 60 atoms): 59 to 124 s each on 16 vCPUs (AMD EPYC, Intel Xeon).", "r²SCAN+rVV10 levels of a slab (60 atoms): 46 s on 16 vCPUs (AMD EPYC)."]}